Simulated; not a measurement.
{"formula": "Ir2S3", "space_group": "Pbcn", "property": "an error bar on a formation energy", "method": {"name": "BEEF-vdW's ensemble, starting from the crystal as relaxed in r²SCAN", "program": "VASP 6.6.1", "settings": {"compare": "elements"}, "run_in": "BEEF-vdW", "as_run": ["Energies in BEEF-vdW, by VASP. Each spread is one standard deviation over its ensemble of functionals, with the structures and densities held.", "The crystal was relaxed again in BEEF-vdW, without spin, as its ground state had no moments, and its volume grew by 2.6%."], "by_quantity": ["formation energy: BEEF-vdW, with its ensemble's spread"], "in_general": "The crystal, its elements and competing phases are relaxed in BEEF-vdW, which has an ensemble of variants (Wellendorff et al., 2012). All variants are GGAs with the same dispersion, so their spread misses shared errors. Of our 124 nonmagnetic compounds, 65% had a measured enthalpy within one spread. BEEF-vdW's formation enthalpies averaged 0.18 eV per atom too shallow for insulators, 0.12 for carbides, nitrides and borides, and about right for intermetallics. VASP gives the energies, their parts, forces and stresses, and ASE makes the ensemble's members from the parts. Our own scripts step the structures to their minima, take differences between phases, and work out the members' spread and shares."}, "notes": ["Energies in BEEF-vdW, by VASP. Each spread is one standard deviation over its ensemble of functionals, with the structures and densities held.", "It wasn't set against any competing phase."], "values": {"formation_energy_in_BEEF-vdW_in_eV_per_atom": -0.332, "spread_of_the_formation_energy_over_BEEF-vdW's_ensemble_in_eV_per_atom": 0.128}, "structure": {"cell": {"a": 8.502, "b": 6.027, "c": 6.167}, "sites": [["Ir", "8d", 0.1078, 0.2493, 0.0297], ["S", "4c", 0, 0.5452, 0.25], ["S", "8d", 0.1502, 0.1093, 0.391]], "relaxed_in": "r²SCAN", "starting_structure": "a calculated one from the Materials Project"}, "notes_on_the_results": {"notes": ["The crystal was relaxed again in BEEF-vdW, without spin, as its ground state had no moments, and its volume grew by 2.6%.", "Formation energy: −0.332 eV per atom, with a spread of 0.128, from fcc Ir (space group Fm-3m) and orthorhombic S₈ (space group Fddd)."], "on_the_method": {"uncertainty_of_the_calculation": {"formation energy": "0.13 eV per atom"}}}, "run_times": {"this_calculation": ["VASP, BEEF-vdW single point, 3 runs (20 atoms): from 42 s (3×3×3 k-mesh, light settings) to 97 s (64 k-points) on 32 vCPUs (AMD EPYC), summing to 3.3 min.", "The learned potential PET-OMat, finite-difference Hessian to precondition DFT's relaxation (20 atoms): 9 s on 4 vCPUs (Intel Xeon).", "VASP, BEEF-vdW relaxation (20 atoms, 36 k-points, 3 steps): 2.1 min on 32 vCPUs (AMD EPYC).", "VASP, BEEF-vdW single point with its error ensemble, 2 runs: 58 s (20 atoms, 72 k-points) and 2.8 min (32 atoms, 32 k-points) on 32 vCPUs (AMD EPYC).", "VASP, BEEF-vdW single point with its error ensemble (1 atom, 19×19×19 k-mesh): 21 s on 16 vCPUs (AMD EPYC).", "Together these used 5.0 vCPU-hours."]}}